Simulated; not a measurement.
{"material": "amorphous Ta₆₀Zr₃₂Ba₈ oxide", "nominal_atomic_percent": {"Ba": 2.48, "O": 68.94, "Ta": 18.63, "Zr": 9.94}, "how_its_cells_were_made": "The learned potential PET-MAD-S 1.6 cooled 6 melts of about 97 atoms (starting temperature 4200 to 4500 K) at 93 to 99 K/ps, with its pressure corrected to DFT's, to 45% of their starting temperature, and then to 300 K in a few ps. VASP, in r²SCAN+rVV10 without spin, then relaxed each glass's atoms and volume at 0 K. Springs kept the hot anions from pairing. So fast a quench leaves more disorder than a real glass has, and the composition may really crystallise or unmix.", "cell": "Number 2 of 5. One cell's values scatter about the glass's.", "atoms_in_the_cell": {"Ba": 3, "O": 68, "Ta": 18, "Zr": 10}, "structure": {"method": "A learned potential's quench, last relaxed in r²SCAN+rVV10 by our DFT code.", "cubic_cell_side_angstrom": 10.958, "positions_angstrom": {"Ba": [[9.0, 9.85, 1.86], [5.09, 2.59, 6.71], [3.01, 9.79, 7.78]], "O": [[8.15, 8.68, 4.92], [5.03, 8.4, 0.05], [4.93, 7.44, 7.95], [7.85, 1.82, 1.16], [2.95, 1.74, 5.16], [8.64, 5.96, 9.28], [5.81, 3.32, 1.48], [0.18, 3.13, 1.18], [1.16, 4.77, 9.31], [3.33, 8.91, 2.31], [3.04, 7.83, 5.03], [3.87, 1.14, 8.54], [6.5, 10.48, 1.28], [2.7, 5.57, 7.06], [9.37, 2.66, 10.52], [8.38, 4.77, 1.09], [9.85, 9.27, 7.76], [10.38, 7.09, 0.19], [7.77, 2.87, 5.37], [7.6, 0.1, 6.07], [0.26, 9.9, 10.73], [0.53, 9.19, 2.41], [10.15, 3.72, 8.27], [9.92, 1.76, 6.17], [1.03, 10.94, 6.09], [10.45, 6.52, 7.26], [9.94, 4.28, 5.83], [10.07, 4.74, 3.05], [10.93, 8.29, 5.29], [1.42, 2.96, 7.15], [3.0, 3.08, 2.8], [1.32, 5.1, 5.01], [2.29, 7.89, 0.56], [7.79, 1.88, 8.17], [6.81, 3.61, 10.0], [1.99, 0.41, 2.15], [7.99, 8.56, 10.57], [3.07, 10.43, 10.67], [3.07, 5.64, 3.21], [7.47, 4.51, 7.2], [3.72, 6.01, 10.58], [6.97, 5.21, 3.79], [2.15, 7.41, 8.93], [0.69, 2.5, 4.04], [7.66, 7.66, 7.27], [4.02, 3.27, 10.48], [7.37, 0.58, 3.41], [4.91, 10.79, 3.34], [5.03, 4.86, 8.66], [1.85, 1.8, 10.43], [5.77, 7.89, 5.14], [2.73, 10.29, 4.28], [6.41, 6.17, 10.42], [8.74, 6.36, 5.02], [5.22, 2.21, 3.67], [5.36, 7.8, 2.85], [7.98, 7.48, 2.28], [5.89, 1.03, 10.33], [8.93, 2.65, 3.34], [1.45, 5.3, 1.23], [5.01, 5.62, 1.61], [8.45, 0.03, 10.05], [10.79, 0.99, 8.85], [4.78, 10.0, 5.86], [4.27, 1.21, 1.4], [10.02, 10.95, 4.11], [6.07, 9.9, 8.39], [4.52, 4.77, 5.14]], "Ta": [[3.66, 1.37, 10.35], [5.32, 4.57, 10.88], [9.47, 7.81, 6.39], [1.03, 1.82, 5.73], [1.85, 9.76, 1.09], [10.06, 10.37, 9.29], [3.67, 6.3, 8.6], [3.37, 1.1, 3.36], [6.11, 1.23, 2.03], [3.03, 5.94, 5.09], [4.13, 7.4, 1.25], [4.36, 9.08, 4.14], [8.56, 1.03, 4.77], [7.55, 1.93, 10.07], [8.74, 4.46, 4.38], [7.22, 7.22, 3.94], [9.28, 3.25, 1.53], [8.78, 3.14, 7.15]], "Zr": [[8.44, 6.64, 0.16], [1.27, 4.24, 2.87], [4.77, 4.18, 3.12], [6.44, 9.73, 10.34], [0.73, 9.8, 4.34], [1.16, 6.42, 10.63], [6.92, 6.04, 8.39], [0.37, 2.92, 9.91], [6.56, 9.36, 6.55], [0.64, 4.88, 7.18]]}}, "density": {"method": "The volume that VASP's r²SCAN+rVV10 gave after the learned potential's quench.", "known_error": "It was 4% from the measured density (root mean square) in 45 oxide glasses and dense films.", "g_per_cm3": 7.15}, "thermal_conductivity": {"method": "Calculated by the harmonic theory of Allen and Feldman, in r²SCAN+rVV10 without spin, by our plane-wave PAW DFT code. That relaxed the cell's atoms again at its volume, to 0.003 eV/Å, and found its force constants by perturbation theory, at 500 eV and Γ. They were interpolated to 4×4×4 wavevectors, with the long-ranged forces of the Born charges. A mode's diffusivity sums its couplings to the others by the heat flux, and we gave that sum's delta function a Gaussian's standard deviation of 1.1 meV, which is four spacings of the lower half of the modes. The modes have Bose–Einstein statistics, and the structure is frozen at every temperature. Anharmonicity, the long free paths of sound waves, any electrons' heat and a film's interfaces are left out.", "known_error": "It usually reads low, and it failed its check on films. For about 55 bulk oxide glasses at room temperature, it gave a median 0.8 of the measured value, and 0.65 to 1.1 for eight in ten. About a quarter of those were measured as diffusivities, which we multiplied by our own heat capacities. For 19 oxide and nitride films the median was 0.8 too, but that range was 0.5 to 1.6, and it predicted the changes between one laboratory's films no better than assuming none. In–Zn and In–Ga–Zn oxides read 0.45 to 0.75, and no oxide of Hf or Zr could be checked. Other temperatures are nearly unchecked, and the cold values can be much lower still, as Si₃N₄'s was at 100 K.", "at_300_k_w_per_m_k": 0.75, "along_x_y_and_z_at_300_k_w_per_m_k": [0.741, 0.769, 0.738], "by_temperature_w_per_m_k": {"100 K": 0.38, "150 K": 0.518, "200 K": 0.62, "250 K": 0.695, "300 K": 0.75, "400 K": 0.82, "500 K": 0.861, "600 K": 0.886}}, "dielectric_response": {"method": "Perturbation theory in r²SCAN+rVV10 by our DFT code, on a shifted 2×2×2 mesh, with the ions' part from the harmonic modes at Γ. One soft mode can dominate that part in a cell.", "known_error": "These weren't themselves checked against measurements. In 356 oxide cells both constants were a median 2% above those of a method in VASP, whose static constant erred by about 25% against measured oxides. That one was 1.6 to 1.8 times too high for five of nine films with much La or Zr, and only 0.4 to 0.6 of the four highest measured constants, those of Nb₂O₅, SrTa₂O₆, LaLuO₃ and a bismuth borate.", "electronic_dielectric_constant": 4.45, "static_dielectric_constant": 19.7, "mean_born_charges_e": {"Ba": 2.9, "O": -2.48, "Ta": 5.88, "Zr": 5.41}}, "notes_on_the_results": {"remarks": ["One melt gave no relaxation. The relaxation stalled."]}, "run_times": ["r²SCAN+rVV10 relaxation, perturbation theory with a field and Allen–Feldman sums in our DFT code (99 atoms): 540 s on 16 vCPUs (AMD EPYC)."]}